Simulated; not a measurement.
{"formula": "HfO2", "space_group": "Pca2_1", "property": "point defect", "of": {"defect": "Br on O's site", "site": ["O", "4a", 0.133, 0.43, 0.3602]}, "method": {"name": "r²SCAN supercell at one k-point, searched from several starting structures in PBEsol, corrected for its size, and set against HSE06's band edges, with the energies of the states that are stable or nearly so from a larger supercell of 192 atoms", "program": "VASP 6.6.1, with our DFT code for the band edges and the permittivity, and pydefect 0.10.1 for the correction", "known_error": "This sort of defect wasn't checked systematically, but donors' levels deeper than 0.1 eV were 0.4 eV from measured ones on average, and anion vacancies' 0.6 eV; formation energies were 0.5 eV off for Schottky and Frenkel pairs, nearly all in halides, and a like calculation of neutral oxygen vacancies was 0.8 eV off; those tests had no larger supercell."}, "notes": ["Only the nearest neighbours are listed, so longer bonds may be left out. An element's sites are numbered in the order in which the structure lists them. HSE06 often makes so wide a gap too narrow, by a few tenths of an eV or, in the widest, by over 2 eV, so levels may lie further from one edge or both than is given, and one just inside the true gap may be missed. The edges' error also passes into the formation energies of charged states, and of those with a shallow or localised carrier.", "The remaining notes are on the crystal's structure and ground state.", "The gap in r²SCAN is typically 20 to 30% too narrow, by our tests."], "caution": "Some of these results are doubtful; see the notes after them.", "values": {"host_band_gap_eV": 6.08, "stable_charges": [1], "further_charges_may_be_stable": true, "transition_levels": [], "formation_energy_with_fermi_level_at_valence_band_top_eV": {"+1": -0.49}, "formation_energy_with_fermi_level_in_mid_gap_eV": 2.55, "growth_for_these_energies": {"favours_the_defect": "most", "chemical_potentials_from_elements_at_0_K_eV": {"Br": -1.93, "O": -5.54}, "in_equilibrium_with": ["solid HfBr (structure by analogy)", "solid HfBr₄ (structure by analogy)"]}}, "structure": {"cell": {"a": 5.247, "b": 5.031, "c": 5.06}, "sites": [["Hf", "4a", 0.0325, 0.233, 0], ["O", "4a", 0.133, 0.43, 0.3602], ["O", "4a", 0.2321, 0.9611, 0.7499]], "relaxed_in": "r²SCAN", "starting_structure": "a calculated one from the Materials Project"}, "ground_state": {"method": "r²SCAN", "program": "our DFT code", "energy_above_hull_meV_per_atom": 20, "magnetic_order": "none"}, "notes_on_the_results": {"notes": ["Charges from +1 to −3 were calculated, in a supercell of 96 atoms whose images lie 10.5 Å apart. There, at one mean-value k-point, away from Γ, VASP relaxed 58 defect structures with PBEsol, and then, with r²SCAN, the best at each charge that the defect held. A relaxation stops, often at its first step in the second functional, once it is predicted to gain under 4 meV more in the first or 8 meV in the second, and that gain is counted. One that runs out of steps may have up to 50 meV left. The size correction (after Kumagai and Oba) uses a static permittivity of 19 to 24 by axis. Each of two sites of O had its own search through the charges. The numbers here are for the site O1, on which the defect costs least in r²SCAN, to within 0.05 eV, at a charge of −1.", "Aligned by the mean electrostatic potential, HSE06's valence-band top lies 0.71 eV below r²SCAN's, and its conduction-band bottom 0.47 eV above r²SCAN's, whose gap is 4.90 eV with the supercell's settings. These values leave out spin–orbit coupling, which narrows the ground state's gap by 0.05 eV. Unless it is said below, a deep level stays put while those edges move, so its depth changes by that edge's shift.", "With r²SCAN, VASP also relaxed the states that are stable or nearly so in a larger supercell, of 192 atoms whose images lie 14.3 Å apart, and corrected them likewise. That changed their energies by +0.02 eV at +1, +0.01 eV at 0, −0.03 eV at 0 with the electron trapped, +0.16 eV at −1, +0.10 eV at −2 and +0.29 eV at −3. The results include those changes, while the structures, the relaxation that follows a capture and any other state's energy are the first cell's. Counting from the valence-band top, the first cell alone gave (+1/−1) at 5.07 eV; (−1/−3) at 5.44 eV. Not all of that is settled. A still larger cell might move (−2/−3) by up to as much again, either way.", "It isn't clear whether one of its orbitals shifts with a band edge from r²SCAN to HSE06, which leaves its level (−1/−2) and its level (−2/−3) unsettled.", "At a charge of +1, it has 3 Hf at 2.43 to 2.57 Å and 6 O at 2.60 to 2.91 Å, where O had 3 Hf at 2.03 to 2.14 Å and 6 O at 2.53 to 2.97 Å, and lies 0.3 Å off the site. At a charge of −1, it has 3 Hf at 2.46 to 2.59 Å and 7 O at 2.66 to 2.99 Å, where O had 3 Hf at 2.03 to 2.14 Å and 7 O at 2.53 to 2.97 Å, and lies 0.3 Å off the site. At a charge of −2, with one unpaired electron and 45% of the atoms' spin on one Hf, it has 3 Hf at 2.48 to 2.58 Å and 7 O at 2.67 to 2.98 Å, where O had 3 Hf at 2.03 to 2.14 Å and 7 O at 2.53 to 2.97 Å, and lies 0.3 Å off the site. At a charge of −3, it has 3 Hf at 2.47 to 2.62 Å and 7 O at 2.66 to 2.98 Å, where O had 3 Hf at 2.03 to 2.14 Å and 7 O at 2.53 to 2.97 Å, and lies 0.3 Å off the site.", "The following capture's numbers are only for information, and aren't settled, since the energy of one of its two charges isn't. At a charge of 0 the defect can capture a hole from the valence-band top, which frees 5.19 eV. The atoms then move, by 2.6 amu^½ Å in mass-weighted distance, and give 0.90 eV to phonons, so the emission peaks at 4.29 eV. Of that relaxation, 0.27 eV is the correction for the cell's size, mostly for the ions' polarisation beyond it. The motion and its forces are only those within the cell. By the forces that set off that motion, the phonons' mean energy is 61 meV, and so the Huang–Rhys factor is 15. That makes the band 0.55 eV wide at half its height in the cold, and 0.61 eV at 300 K. The two states' parabolas cross 5.1 eV up, which is the classical barrier to capture without light. Any error in HSE06's gap passes into these energies. This capture is at the level (+1/0), 5.19 eV above the valence-band top and 0.90 eV below the conduction-band bottom. That isn't among the levels above, since the state at a charge of 0 misses being stable by 0.04 eV where it comes nearest. In that state the electron traps itself. 43% of its orbital is on one Hf, with 24% in all on two more Hf nearby. The first Hf's 6 bonds to O, of 1.99 to 2.25 Å, change by between −0.08 and +0.18 Å, and its bond to Br, of 2.43 Å, hardly changes.", "The levels on the other site are only for information, and are from r²SCAN's energies in the first supercell, counted from HSE06's valence-band top. On O2 it costs 0.84 eV more in mid-gap, and has (+1/0) at 4.91 eV; (0/−1) at 4.95 eV; (−1/−3) at 5.28 eV.", "At a charge of −1, but for the move of the conduction-band bottom to HSE06's, electrons are bound hardly more deeply than in the perfect crystal, if at all, and may lie on the host. So that charge isn't counted. A charge more negative than −1 would be unusual for this defect, and isn't counted. Its last electrons may be trapped on the host's atoms beside it. Whether a charge more negative than +1 is stable isn't known, since that turns on an energy that this method can't give.", "These numbers aren't settled, and are only for information. With the Fermi level at the valence-band top, the formation energy came out at 4.70 eV at a charge of 0, 9.80 eV at −1, 15.22 eV at −2 and 20.81 eV at −3. Counted from the valence-band top, the runs put the level (+1/−1) at 5.14 eV, the level (−1/−2) at 5.43 eV and the level (−2/−3) at 5.59 eV.", "Br₂ and O₂ are taken as no richer than at 1000 K and 1 bar, and all else is at 0 K. With the Fermi level less than 0.49 eV above the valence-band top its energy is below zero, so it would form until it had pushed the Fermi level back. The supercell's shape and volume were held, and the strain around this Br reaches its images, so the formation energies may be too high or too low.", "This defect has settled charges or levels only in r²SCAN, so no other functional confirms them.", "The remaining notes are on the crystal's structure and ground state.", "The crystal lies 20 meV per atom above another structure of this formula, a measured one (COD 1528988) in space group P2_1/c."]}, "run_times": {"this_property": ["Our DFT code, r²SCAN single point (12 atoms, 96 k-points): 13 s on 4 vCPUs (AMD EPYC).", "Our DFT code, HSE06 single point with band energies (12 atoms, 36 k-points, bands at 10 k-points): 60 s on 16 vCPUs (AMD EPYC).", "Our DFT code, r²SCAN single point with band energies (12 atoms, 128 k-points, bands at 4 k-points): 17 s on 4 vCPUs (AMD EPYC).", "Our DFT code, r²SCAN DFPT Γ-point phonons, permittivity and Born charges with their ground state (12 atoms, 96 k-points, further k-points of its own for the field's response): 32 s on 16 vCPUs (AMD EPYC).", "pydefect, finite-size charge corrections, 78 runs: 2 to 4 s each on 4 vCPUs, summing to 3.0 min.", "Its runs, timed or not, include those on the perfect crystal, and any on an element, but not those behind its hull of competing phases."]}}